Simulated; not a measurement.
{"formula": "SrMgAg", "space_group": "Pnma", "property": "Bader charges", "method": {"name": "r²SCAN, with Bader's analysis of the density", "program": "our DFT code", "known_error": "In our tests on over 100 crystals, our DFT code's and VASP's mean charges of an element differed by 0.01 e in the median, and by about 0.3 e at most, in perchlorates, where our DFT code's match a calculation with all the electrons."}, "notes": ["A Bader charge is not an oxidation state: in a salt it's usually smaller, and in an alloy it also counts how the atoms share the space.", "Our own script averages the atoms' charges, and gives any maximum of the density on a bond between two like atoms of a non-metal or metalloid to those atoms.", "Electrons between the atoms, as in an electride, count as an atom's unless the density has a maximum there."], "values": {"mean_charges_e": {"Sr": 1.28, "Mg": 1.0, "Ag": -2.28}, "mean_basin_volumes_Å3": {"Sr": 22.2, "Mg": 14.2, "Ag": 47.1}}, "structure": {"cell": {"a": 7.833, "b": 4.688, "c": 9.098}, "sites": [["Sr", "4c", 0.0355, 0.25, 0.1779], ["Mg", "4c", 0.1341, 0.25, 0.5582], ["Ag", "4c", 0.2739, 0.25, 0.8765]], "relaxed_in": "r²SCAN", "starting_structure": "a calculated one from the Open Quantum Materials Database"}, "ground_state": {"method": "r²SCAN", "program": "our DFT code", "energy_above_hull_meV_per_atom": 0, "magnetic_order": "none"}, "run_times": {"this_property": ["Our DFT code, r²SCAN single point with Bader charges (12 atoms, 280 k-points): 14 s on 16 vCPUs (AMD EPYC)."]}}